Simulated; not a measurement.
{"series": "Crystals of M(C16H36Si4)(CO)3 (C16H36Si4 is C[Si](C)(C)C1=C([Si](C)(C)C)C([Si](C)(C)C)=C1[Si](C)(C)C)", "what_changes": "the metal M, or the crystal's form", "about": "These values are gathered from the members' own records, and the series may have further members that aren't given here. A pair of members is compared in the methods that have both. The methods disagree on it if two put it in opposite orders, each by more than any stated margin, and it's otherwise too close to tell if one is within that margin. Signs are counted likewise. A percentage is null where the mean size is within the margin. Agreement between methods doesn't show that they're right.", "quantities": [{"quantity": "the static energy of sublimation, in kJ/mol", "methods_and_checks": ["Plane-wave PAW DFT in VASP 6.6.1, at 520 eV, without spin–orbit coupling. rev-vdW-DF2 relaxed the crystal, with its cell and in its starting symmetry unless a mode at Γ proved clearly unstable, and the free molecule. r²SCAN-D4, r²SCAN+rVV10 and, in all but the dearest crystals, PBE0-D4 are single points on those structures. The compound is taken to stay this crystal and to evaporate whole: melting, other crystal forms, the loss of a ligand and decomposition weren't calculated, so a value doesn't show that it can be sublimed. In a check against measurements, rev-vdW-DF2 met our marks for enthalpies and temperatures, but missed our mark for changes between like compounds. They're mostly halides, carbonyls, cyclopentadienyls and β-diketonates, with no amide or alkoxide. Some vibrations, single points and gases' shapes were redone after its first scores. On 69 measured crystals the enthalpy's mean error was 13% in rev-vdW-DF2, 13% in r²SCAN-D4, 19% in r²SCAN+rVV10 and 11% in PBE0-D4, with biases of +8%, +3%, +17% and +3%. Part of that is the measurements', as two of one compound differ by 13% on average, in the 39 that have several. In rev-vdW-DF2 the change between 92 like pairs was off by 14 kJ/mol (81% of its mean size), with the right sign in 40 of the 53 changes of 10 kJ/mol or more. On 29, the kelvins at which a measured pressure is reached were off by 8%, 12%, 8% and 12%, in that order of methods, and the pressures by a mean 1.0, 1.6, 1.0 and 1.7 powers of ten. For the 16 metal-organics, hypothetical packings included, log10 of the calculated pressure over the measured one averaged +1.2, +1.9, +0.1 and +2.4, and 9 M(acac)3's entropies of sublimation were 12 to 20% too high, which r²SCAN+rVV10's high enthalpies offset. Hypothetical packings were off by 24% in 25 enthalpies and 15% in 6 temperatures, in rev-vdW-DF2. The worst temperature, ZrBr4's, was off by -44%."], "members": [{"member": "Ru(C16H36Si4)(CO)3 in P2_1/c, COD 4083447", "rev-vdW-DF2": 131.4, "r²SCAN-D4": 115.4, "r²SCAN+rVV10": 134.7, "PBE0-D4": 110.5}, {"member": "Os(C16H36Si4)(CO)3 in P2_1/c, hypothetical, packed as its analogue in COD 4083447", "rev-vdW-DF2": 132.7, "r²SCAN-D4": 117.1, "r²SCAN+rVV10": 136.1, "PBE0-D4": 113.0}], "agreement": {"margin": 2.0, "all methods": {"on_each_member's_sign": {"agree": 2, "disagree": 0}, "on_each_pair's_order": {"agree": 0, "disagree": 0, "too_close_to_tell": 1}}, "r²SCAN-D4 against rev-vdW-DF2": {"on_each_member's_sign": {"agree": 2, "disagree": 0}, "on_each_pair's_order": {"agree": 0, "disagree": 0, "too_close_to_tell": 1}, "mean_difference": -15.8, "mean_absolute_difference_as_percent_of_the_mean_size": 12.0, "mean_absolute_difference_in_changes_between_members_as_percent_of_their_mean_size": null}, "r²SCAN+rVV10 against rev-vdW-DF2": {"on_each_member's_sign": {"agree": 2, "disagree": 0}, "on_each_pair's_order": {"agree": 0, "disagree": 0, "too_close_to_tell": 1}, "mean_difference": 3.35, "mean_absolute_difference_as_percent_of_the_mean_size": 2.5, "mean_absolute_difference_in_changes_between_members_as_percent_of_their_mean_size": null}, "PBE0-D4 against rev-vdW-DF2": {"on_each_member's_sign": {"agree": 2, "disagree": 0}, "on_each_pair's_order": {"agree": 0, "disagree": 0, "too_close_to_tell": 1}, "mean_difference": -20.3, "mean_absolute_difference_as_percent_of_the_mean_size": 15.4, "mean_absolute_difference_in_changes_between_members_as_percent_of_their_mean_size": null}}}]}